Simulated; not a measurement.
{"formula": "LiGdP2S6", "space_group": "P-1", "property": "Mössbauer parameters", "of": {"nucleus": "155Gd"}, "method": {"name": "r²SCAN", "program": "dft", "known_error": "In our tests its isomer shifts missed 17 measured ones by 0.02 mm/s on average, of a range of 0.7."}, "notes": ["The parameters are for atoms at rest. Velocities are for the γ ray of 86.5 keV. The coupling is eQVzz, for the ground level's tabulated quadrupole moment Q of +1270 mb (Stone, IAEA, INDC(NDS)-0833, 2021).", "The isomer shift is against a source in SmPd₃, from the density at the nucleus by a straight line that is fitted to the measured shifts of 17 sites. Thirteen of those sites are in closely related silicides, and none is in an oxide. In our tests on three metals, Vzz was 0.4 to 1.6 times the measured one.", "Spin–orbit coupling is left out, which can move the gradients at and beside Gd. In our tests it moved some heavy elements' by next to nothing, and Bi's in Bi₂Se₃ by over half.", "The gradients are those of the magnetic state, whose order, uneven filling of the orbitals or slight distortion can give a site a gradient or an asymmetry that the structure's symmetry forbids.", "The remaining notes are on the crystal's structure and ground state.", "The gap in r²SCAN is typically 20 to 30% too narrow, by our tests.", "r²SCAN can choose the wrong magnetic order, or give one to a crystal that really has none."], "caution": "The crystal's structure or ground state is in some doubt; see the notes after the results.", "structure": {"cell": {"a": 6.877, "b": 7.153, "c": 9.159, "alpha": 88.75, "beta": 86.83, "gamma": 84.73}, "sites": [["Li", "2i", 0.0407, 0.1581, 0.1425], ["Gd", "2i", 0.4793, 0.624, 0.2558], ["P", "2i", 0.1433, 0.546, 0.5294], ["P", "2i", 0.4308, 0.8975, 0.9348], ["S", "2i", 0.1358, 0.5477, 0.752], ["S", "2i", 0.172, 0.7933, 0.4297], ["S", "2i", 0.2006, 0.8273, 0.069], ["S", "2i", 0.3433, 0.3368, 0.4557], ["S", "2i", 0.3589, 0.3251, 0.0634], ["S", "2i", 0.3603, 0.0173, 0.7443]], "relaxed_in": "r²SCAN", "starting_structure": "a guess, made by putting other elements into another crystal's structure, and relaxing or resizing it with learned potentials"}, "values": {"sites": {"Gd": {"isomer_shift_mm_per_s": 0.6, "quadrupole_coupling_mm_per_s": -3.62, "Vzz_1e21_V_per_m2": -8.22, "asymmetry": 0.62, "Vzz_axis": "at 18° to its shortest bond (to S)"}}}, "ground_state": {"method": "r²SCAN", "program": "dft", "energy_above_hull_meV_per_atom": 0, "magnetic_order": "ferromagnetic", "kind_of_order_is_decided_in_this_method": false}, "notes_on_the_results": {"notes": ["No hyperfine field is given, since in our tests at Eu and Gd its contact part was 3 to 8 times the whole measured field.", "The remaining notes are on the crystal's structure and ground state.", "The magnetic order is undecided, since the lowest states are too close to rank with confidence."]}, "run_times": {"this_property": ["r²SCAN single point with electric field gradients (20 atoms, 96 k-points, spin-polarised): 79 s on 16 vCPUs (Intel Xeon)."]}}